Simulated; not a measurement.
{"formula": "Zn3AsAt3", "space_group": "Pm", "property": "orbital make-up of the electronic states", "method": {"name": "r²SCAN+rVV10, with Löwdin's projections of the states", "program": "our DFT code", "known_error": "In our tests on 61 crystals, our DFT code and VASP agreed within 0.05 eV on a centre and 1 point on a share nine times in ten, but another choice of orbitals often changes a share by 10 to 60% of itself, and typically moves a centre by 0.1 eV, or by 0.3 for an early metal's d and 0.7 for a metal's p."}, "notes": ["Our DFT code projects the states on free atoms' orbitals, made orthogonal by Löwdin's method, and our own script averages over energy, so counts and shares are approximate.", "A shell's centre is the mean energy of the middle 80% of its filled states, over all its element's atoms, and its marks are the means around their 10% and 90% points. Its count includes its share of the bonds, so a formally empty shell has one too.", "In our tests against measurement (in arXiv:1505.05245 and arXiv:2007.11150), r²SCAN put the d states of Zn and Cd 1.6 to 3.2 eV too high.", "Energies are from the valence-band top, and states are counted down to −17 eV. A shell may have gaps between its marks, so its centre is a mean and needn't be a level. Weight in a distant band can pull a mark far out, and the centre too.", "The shares of the highest filled and the lowest empty state are means over any states that are degenerate with them. Those within 0.3 eV can differ, since a flatter band nearby can outweigh that state.", "These states are calculated without spin–orbit coupling, which would split At 6p.", "The remaining notes are on the crystal's structure and ground state.", "Nearly all the compounds of At from which the hull is built are copies of like elements' compounds, so a missing competing phase is likelier than usual.", "Spin–orbit coupling, left out unless a result names it, is strong in At. In our r²SCAN tests it raised four astatides' formation energies by 0.2 eV per At atom, lowered KAtF₄'s by as much, and narrowed the astatides' gaps by up to 0.9 eV.", "The gap in r²SCAN+rVV10 is typically 20 to 30% too narrow, by our tests.", "With spin–orbit coupling a gap in r²SCAN+rVV10 is usually too narrow, so it needn't be nearer the real one than the gap without."], "caution": "Some of these results are doubtful; see the notes after them.", "structure": {"cell": {"a": 7.074, "b": 4.249, "c": 7.482, "beta": 90.11}, "sites": [["Zn", "1a", 0, 0, 0], ["Zn", "1a", 0.4607, 0, 0.7364], ["Zn", "1b", 0.028, 0.5, 0.592], ["As", "1a", 0.1253, 0, 0.7059], ["At", "1a", 0.6232, 0, 0.0628], ["At", "1b", 0.1363, 0.5, 0.2134], ["At", "1b", 0.626, 0.5, 0.5426]], "relaxed_in": "r²SCAN+rVV10", "starting_structure": "a guess, made by putting other elements into another crystal's structure, with its cell estimated from like compounds, by learned potentials and a fit to DFT's volumes"}, "values": {"filled_shells": {"Zn 3d": {"electrons_per_atom": 10.0, "centre_eV": -6.68, "lower_mark_eV": -6.9, "upper_mark_eV": -6.4}, "As 4s": {"electrons_per_atom": 1.8, "centre_eV": -10.36, "lower_mark_eV": -10.8, "upper_mark_eV": -5.9}, "As 4p": {"electrons_per_atom": 4.6, "centre_eV": -1.91, "lower_mark_eV": -5.1, "upper_mark_eV": -0.5}, "At 6p": {"electrons_per_atom": 5.5, "centre_eV": -2.29, "lower_mark_eV": -4.5, "upper_mark_eV": -0.8}}, "shares_within_0.3_eV_of_the_valence_band_top_percent": {"At 6p": 51, "As 4p": 42, "Zn 3d": 4, "the rest": 4}, "shares_within_0.3_eV_of_the_conduction_band_bottom_percent": {"At 6p": 14, "As 4s": 14, "As 4p": 3, "the rest": 69}, "shares_of_the_highest_filled_state_percent": {"As 4p": 50, "At 6p": 44, "Zn 3d": 4, "the rest": 2}, "shares_of_the_lowest_empty_state_percent": {"As 4s": 16, "At 6p": 11, "the rest": 73}}, "ground_state": {"method": "r²SCAN+rVV10", "program": "our DFT code", "energy_above_hull_meV_per_atom": 0, "magnetic_order": "none"}, "notes_on_the_results": {"notes": ["At the conduction-band bottom the band is so light that few k-points lie near it, so the shares within 0.3 eV of it may be off by 10 points.", "The rest of the states lies in shells that aren't named, such as most elements' outer s, or in no orbital, as between the atoms. At the conduction-band bottom it is so large that the named shells are a poor description. Most metals' empty p shells aren't projected on, so their neighbours' counts and shares take in part of that weight."]}, "run_times": {"this_property": ["Our DFT code, r²SCAN+rVV10 single point with density of states (7 atoms, 96 k-points, 832-point k-mesh for the density of states): 58 s on 16 vCPUs (Intel Xeon)."]}}